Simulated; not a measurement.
{"formula": "La3BSe6", "space_group": "Cmc2_1", "property": "effective masses", "method": {"name": "r²SCAN+rVV10 without spin–orbit coupling or phonons, as the bare bands' conductivity masses, averaged over each edge's carriers at 300 K", "program": "The DFT code and BoltzTraP2 26.3.1", "known_error": "In our tests against HSE06 with spin–orbit coupling, r²SCAN's mean masses were 8% off for the electrons of 12 semiconductors and 13% off for the holes of nine, which were mostly too light."}, "notes": ["A carrier's mass is the harmonic mean over directions.", "The distance to the next band is the least at one k-point, among the states within 0.1 eV of the edge.", "Coordinates of k are in the reciprocal axes of the conventional cell.", "The remaining notes are on the crystal's structure and ground state.", "The gap in r²SCAN+rVV10 is typically 20 to 30% too narrow, by our tests."], "values": {"electron_mass_mₑ": 1.1, "electron_masses_by_direction_mₑ": {"along a": 0.56, "along c": 2.0, "along b": 2.0}, "electron_density_of_states_mass_mₑ": 1.9, "effective_density_of_conduction_states_at_300_K_per_cm3": 6.3e+19, "conduction_bottom_at": "near k = (0, 1, 0.24)", "distance_to_the_next_conduction_band_eV": 0.28, "hole_mass_mₑ": 1.1, "hole_masses_by_direction_mₑ": {"along c": 0.46, "along b": 3.6, "along a": 3.8}, "hole_density_of_states_mass_mₑ": 1.6, "effective_density_of_valence_states_at_300_K_per_cm3": 5.1e+19, "valence_top_at": "zone-boundary point k = (0, 1, 0)", "distance_to_the_next_valence_band_eV": 0.09}, "structure": {"cell": {"a": 11.532, "b": 14.135, "c": 6.804}, "sites": [["La", "4a", 0, 0.1066, 0], ["La", "8b", 0.1825, 0.3983, 0.0835], ["B", "4a", 0, 0.3055, 0.6338], ["Se", "4a", 0, 0.2902, 0.3267], ["Se", "4a", 0, 0.4462, 0.7426], ["Se", "8b", 0.148, 0.2463, 0.7603], ["Se", "8b", 0.1601, 0.0258, 0.2945]], "relaxed_in": "r²SCAN+rVV10", "starting_structure": "a calculated one from the Alexandria database"}, "ground_state": {"method": "r²SCAN+rVV10", "program": "dft", "energy_above_hull_meV_per_atom": 118, "magnetic_order": "none"}, "run_times": {"this_property": ["r²SCAN+rVV10 single point with band energies, 6 runs (20 atoms, 16 k-points): from 11 s (bands at 24 k-points) to 1.9 min (bands at 145 k-points) on 16 vCPUs, summing to 7.6 min.", "r²SCAN+rVV10 single point with band energies (20 atoms, 16 k-points, bands at 1 k-point): 28 s on 4 vCPUs (Intel Xeon).", "BoltzTraP2, band interpolation and Boltzmann transport (20 atoms, 6 bands, 474 irreducible k-points): 8 s on 4 vCPUs (AMD EPYC).", "Together these used 2.1 vCPU-hours."]}}